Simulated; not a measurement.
{"formula": "BaCaHgBi2", "space_group": "Cmc2_1", "property": "plasma frequency and Fermi velocity", "method": {"name": "r²SCAN+rVV10", "program": "The DFT code and BoltzTraP2 26.3.1", "known_error": "In our tests on 28 metals, its plasma frequencies missed the measured ones by 13% in the median and were mostly too high, most of all in the magnets Fe and FeSn, at 1.7 and 2.6 times the measured."}, "caution": "Some of these results are doubtful; see the notes after them.", "structure": {"cell": {"a": 4.827, "b": 18.833, "c": 7.511}, "sites": [["Ba", "4a", 0, 0.1985, 0], ["Ca", "4a", 0, 0.0146, 0.3159], ["Hg", "4a", 0, 0.4033, 0.1576], ["Bi", "4a", 0, 0.1657, 0.5161], ["Bi", "4a", 0, 0.4378, 0.5475]], "relaxed_in": "r²SCAN+rVV10", "starting_structure": "a calculated one from the Open Quantum Materials Database"}, "values": {"plasma_frequency_eV": null, "rms_fermi_velocity_1e5_m_per_s": null, "resistivity_times_mean_free_path_1e-16_ohm_m2": null}, "ground_state": {"method": "r²SCAN+rVV10", "program": "dft", "energy_above_hull_meV_per_atom": 0, "magnetic_order": "none"}, "notes_on_the_results": {"notes": ["BoltzTraP2 interpolated the bands from 5492 irreducible k-points. The sums over the Fermi surface are at 300 K, without spin–orbit coupling. The plasma frequency is Drude's, unscreened. All electrons are taken to have one mean free path λ, which isn't calculated. Correlations that make electrons heavier are left out. The figures below failed a check, so they are only a guide, and aren't given as values.", "The plasma frequency is 0.14 eV along a, 0.13 along c and 0.09 along b, with a root mean square of 0.12. The root-mean-square velocity is 3.79 × 10⁵ m/s. On their own k-mesh, these sums have 0.001 states per eV and atom at the Fermi level.", "The resistivity times λ is 10000 × 10⁻¹⁶ Ω m² along a, 13000 along c and 22000 along b, with a harmonic mean of 14000. A product of over 999 isn't given as a value, since it is only rough, and the k-mesh's noise can make it far too low.", "With under 0.02 states per eV and atom at the Fermi level the sums are unsure, since the k-meshes may miss or misjudge such small pockets of carriers. The valence and conduction bands overlap by next to nothing, if at all, so the number of carriers depends strongly on the temperature.", "A plasma frequency under 0.2 eV may be mostly the k-mesh's noise.", "The remaining notes are on the crystal's structure and ground state.", "The ground state's bands, in r²SCAN+rVV10, touch or overlap only slightly, and that functional can close a real gap.", "Spin–orbit coupling takes the ground state's density of states at the Fermi level from 0.00 to 0.03 per eV per atom."]}, "run_times": {"this_property": ["r²SCAN+rVV10 single point with band energies, 13 runs (10 atoms, 160 k-points): from 12 s (bands at 51 k-points) to 2.4 min (bands at 1,831 k-points) on 16 vCPUs (Intel Xeon), summing to 13 min.", "BoltzTraP2, band interpolation and Boltzmann transport, 5 runs (10 atoms, 5 bands): from 1 s (51 irreducible k-points) to 17 s (1,960 irreducible k-points) on 4 vCPUs (AMD EPYC), summing to 25 s.", "BoltzTraP2, band interpolation and Boltzmann transport (10 atoms, 5 bands, 5,492 irreducible k-points): 88 s on 32 vCPUs (Intel Xeon).", "Together these used 4.4 vCPU-hours."]}}